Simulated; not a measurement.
{"formula": "LaIrSi", "space_group": "P6_3/mmc", "property": "plasma frequency and Fermi velocity", "method": {"name": "r²SCAN", "program": "The DFT code and BoltzTraP2 26.3.1", "known_error": "In our tests on 28 metals, its plasma frequencies missed the measured ones by 13% in the median and were mostly too high, most of all in the magnets Fe and FeSn, at 1.7 and 2.6 times the measured."}, "notes": ["BoltzTraP2 interpolated the bands from 800 irreducible k-points. The sums over the Fermi surface are at 300 K, without spin–orbit coupling. The plasma frequency is Drude's, unscreened. All electrons are taken to have one mean free path λ, which isn't calculated. Correlations that make electrons heavier are left out."], "caution": "The crystal's structure or ground state is in some doubt; see the notes after the results.", "values": {"plasma_frequency_eV": 4.28, "rms_fermi_velocity_1e5_m_per_s": 4.44, "resistivity_times_mean_free_path_1e-16_ohm_m2": 14.0, "lowest_plasma_frequency_eV": 3.43, "highest_plasma_frequency_eV": 4.65, "resistivity_times_mean_free_path_along_best_axis_1e-16_ohm_m2": 12.9, "resistivity_times_mean_free_path_along_worst_axis_1e-16_ohm_m2": 16.9}, "structure": {"cell": {"a": 4.129, "c": 8.893}, "sites": [["La", "2a", 0, 0, 0], ["Ir", "2c", "1/3", "2/3", 0.25], ["Si", "2d", "1/3", "2/3", 0.75]], "relaxed_in": "r²SCAN", "starting_structure": "a calculated one from the Alexandria database"}, "ground_state": {"method": "r²SCAN", "program": "dft", "energy_above_hull_meV_per_atom": 83, "magnetic_order": "none"}, "notes_on_the_results": {"notes": ["The plasma frequency is 4.65 eV in the ab plane and 3.43 along c, with a root mean square of 4.28. On their own k-mesh, these sums have 0.78 states per eV and atom at the Fermi level.", "The resistivity times λ is 12.9 × 10⁻¹⁶ Ω m² in the ab plane and 16.9 along c, with a harmonic mean of 14.0.", "The remaining notes are on the crystal's structure and ground state.", "The crystal lies 83 meV per atom above another structure of this formula, a measured one (COD 2107015) in space group P2_13."]}, "run_times": {"this_property": ["r²SCAN single point with band energies, 2 runs (6 atoms, 500 k-points): 14 s (bands at 64 k-points) and 25 s (bands at 150 k-points) on 4 vCPUs (Intel Xeon).", "r²SCAN single point with band energies, 5 runs (6 atoms, 500 k-points): from 6 s (bands at 320 k-points) to 20 s (bands at 800 k-points) on 16 vCPUs, summing to 67 s.", "BoltzTraP2, band interpolation and Boltzmann transport, 4 runs (6 atoms, 5 bands): from 4 s (150 irreducible k-points) to 12 s (800 irreducible k-points) on 4 vCPUs (AMD EPYC), summing to 27 s.", "Together these used 22 vCPU-minutes."]}}